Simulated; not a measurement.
{"formula": "Pd7P3", "space_group": "R-3", "property": "Bader charges", "method": {"name": "r²SCAN, with Bader's analysis of the density", "program": "our DFT code", "known_error": "In our tests on over 100 crystals, our DFT code's and VASP's mean charges of an element differed by 0.01 e in the median, and by about 0.3 e at most, in perchlorates, where our DFT code's match a calculation with all the electrons."}, "notes": ["Sites are numbered by element in the order of the structure's list, and are given only where an element's atoms differ by 0.05 e or more.", "A Bader charge is not an oxidation state: in a salt it's usually smaller, and in an alloy it also counts how the atoms share the space.", "Our own script averages the atoms' charges, and gives any maximum of the density on a bond between two like atoms of a non-metal or metalloid to those atoms.", "Electrons between the atoms, as in an electride, count as an atom's unless the density has a maximum there."], "structure": {"cell": {"a": 11.983, "c": 7.127}, "sites": [["Pd", "6c", 0, 0, 0.1987], ["Pd", "18f", 0.0306, 0.2364, 0.3819], ["Pd", "18f", 0.072, 0.5735, 0.6516], ["P", "18f", 0.0089, 0.1931, 0.7177]], "relaxed_in": "r²SCAN", "starting_structure": "a measured one from the Crystallography Open Database"}, "values": {"mean_charges_e": {"Pd": 0.0, "P": 0.0}, "charges_of_unlike_sites_e": {"Pd1": -0.05, "Pd2": 0.08, "Pd3": -0.07}, "mean_basin_volumes_Å3": {"Pd": 15.5, "P": 13.0}}, "ground_state": {"method": "r²SCAN", "program": "our DFT code", "energy_above_hull_meV_per_atom": 5, "magnetic_order": "none"}, "notes_on_the_results": {"notes": ["The remaining notes are on the crystal's structure and ground state.", "The crystal's relaxation began in space group R3 with 20 atoms in the primitive cell, and ended within 0.03 Å of the higher symmetry of space group R-3."]}, "run_times": {"this_property": ["Our DFT code, r²SCAN single point with Bader charges (20 atoms, 7×7×7 k-mesh): 22 s on 16 vCPUs (AMD EPYC)."]}}